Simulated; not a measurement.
{"formula": "Bi2CoPdO6", "space_group": "P2_1/c", "property": "altermagnetism and spin splitting", "method": {"name": "r²SCAN+U (U = 2.3 eV on Co)", "program": "dft", "known_error": "Its classing of a given order agreed with a second analysis for all 137 antiferromagnets in our tests, so it is as sure as the calculated order and structure."}, "notes": ["In the calculated order, spins are opposed in all of the Co–Co pairs at 5.44 Å and in none at 5.55 Å. The real crystal's pattern can be another.", "The values leave out spin–orbit coupling.", "The remaining notes are on the crystal's structure and ground state.", "In our tests on oxides, the gap in r²SCAN with a U missed measured ones by 0.5 eV on average, and was about as often too wide as too narrow.", "r²SCAN+U can choose the wrong magnetic order, or give one to a crystal that really has none."], "structure": {"cell": {"a": 5.441, "b": 5.799, "c": 9.459, "beta": 124.33}, "sites": [["Bi", "4e", 0.2459, 0.0618, 0.7363], ["Co", "2a", 0, 0, 0], ["Pd", "2d", 0.5, 0, 0.5], ["O", "4e", 0.1525, 0.0376, 0.2542], ["O", "4e", 0.2121, 0.6798, 0.0301], ["O", "4e", 0.3612, 0.2137, 0.0606]], "relaxed_in": "r²SCAN+U (U = 2.3 eV on Co)", "starting_structure": "a calculated one from the Open Quantum Materials Database"}, "values": {"is_altermagnet": false, "largest_spin_moment_within_a_sphere_μB": 2.55, "best_other_order_less_best_altermagnet_meV_per_magnetic_atom": -5.8}, "ground_state": {"method": "r²SCAN+U", "program": "dft", "energy_above_hull_meV_per_atom": 53, "magnetic_order": "antiferromagnetic"}, "notes_on_the_results": {"notes": ["It isn't an altermagnet, since a translation takes one spin's atoms to the other's, which makes the two spins' bands the same at every k-point. Of the orders that were searched, the best altermagnet lies 5.8 meV per Co higher. That compares the best order of each sort on the structure and k-points of the search's rougher runs, and so leaves out what each gains by relaxing."]}}